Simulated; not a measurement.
{"formula": "ScAl3C3", "space_group": "P6_3/mmc", "property": "self-trapping of a carrier as a small polaron", "of": {"carrier": "hole"}, "method": {"name": "r²SCAN supercell at one k-point, searched from several distortions in PBEsol, with the carrier's self-interaction avoided by taking its energy from an orbital of the distorted, neutral cell and its forces from a run with a twentieth of it", "program": "VASP 6.6.1, with our DFT code for the permittivities", "known_error": "In 34 cases in oxides and halides, of which only three were free holes, it agreed with measurement on whether a carrier traps itself."}, "notes": ["A starting distortion around a single atom was calculated for C, and for no other element.", "Only a few of the crystal's bonds and sites were distorted, so a trap elsewhere isn't ruled out.", "The remaining notes are on the crystal's structure and ground state.", "In an intermetallic compound, boride, carbide or silicide of a transition metal, the gap in r²SCAN can be too wide as well as too narrow."], "structure": {"cell": {"a": 3.346, "c": 16.722}, "sites": [["Sc", "2a", 0, 0, 0], ["Al", "2c", "1/3", "2/3", 0.25], ["Al", "4f", "1/3", "2/3", 0.6295], ["C", "2d", "1/3", "2/3", 0.75], ["C", "4f", "1/3", "2/3", 0.0869]], "relaxed_in": "r²SCAN", "starting_structure": "a measured one from the Crystallography Open Database"}, "values": {"trapping_energy_eV": 0.0}, "ground_state": {"method": "r²SCAN", "program": "our DFT code", "energy_above_hull_meV_per_atom": 0, "magnetic_order": "none"}, "notes_on_the_results": {"notes": ["The supercell has 126 atoms, and its images lie 10.0 Å apart. In that cell, at one mean-value k-point, away from Γ, VASP relaxed two starting distortions with PBEsol, in which none bound the hole, and then the likeliest of them with r²SCAN. In r²SCAN, at that k-point, the undistorted cell's highest filled orbital is 86% on C and 11% on Sc, counting only what lies within spheres about the atoms.", "No self-trapped hole was found. From the likeliest starting structure it spread too far to count as localised in both functionals, even when the forces that it exerts on the atoms were artificially increased. So the trapping energy is given as 0. A large polaron, wider than the cell, isn't ruled out."]}, "run_times": {"this_property": ["Our DFT code, r²SCAN single point (14 atoms, 98 k-points): 6 s on 4 vCPUs (AMD EPYC).", "Our DFT code, r²SCAN DFPT Γ-point phonons, permittivity and Born charges with their ground state (14 atoms, 128 k-points, 363-point k-mesh for the density and further k-points of its own for the field's response): 25 s on 16 vCPUs (AMD EPYC).", "Our DFT code, r²SCAN DFPT Γ-point phonons with their ground state (14 atoms, 507 k-points): 32 s on 16 vCPUs (AMD EPYC).", "pydefect, finite-size charge corrections: 5 s on 4 vCPUs (AMD EPYC)."]}}